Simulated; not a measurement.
{"formula": "Ac2NiSnO6", "space_group": "P2_1/c", "property": "band gap", "method": {"name": "HSE06, without phonons or spin–orbit coupling, but for the values that name the coupling", "program": "dft", "known_error": "In our tests on 44 magnetic insulators of 3d metals, HSE06 missed the measured gap, mostly an edge of absorption, by 0.7 eV on average, and was usually too wide."}, "notes": ["Whether the gap is direct is judged in the zone of the magnetic cell, which is twice as large as the crystal's primitive cell and folds its bands.", "Excitations within a partly filled d shell can absorb light far below this gap.", "That is with the moments along c, and is only an estimate, since a magnet's band edges may be other states in the two methods.", "The remaining notes are on the crystal's structure and ground state.", "r²SCAN+U can choose the wrong magnetic order, or give one to a crystal that really has none."], "structure": {"cell": {"a": 5.771, "b": 5.753, "c": 9.963, "beta": 125.31}, "sites": [["Ni", "2a", 0, 0, 0], ["Ac", "4e", 0.2434, 0.0255, 0.7494], ["Sn", "2d", 0.5, 0, 0.5], ["O", "4e", 0.1855, 0.2202, 0.4615], ["O", "4e", 0.2417, 0.7229, 0.461], ["O", "4e", 0.3237, 0.0131, 0.252]], "relaxed_in": "r²SCAN+U (U = 2.4 eV on Ni)", "starting_structure": "a calculated one from the Alexandria database"}, "values": {"band_gap_eV": 4.34, "gap_type": "direct", "least_direct_gap_eV": 4.34, "band_gap_with_spin_orbit_eV": 4.34, "sizes_of_the_largest_moments_within_atomic_spheres_μB": {"Ni": 1.72}}, "ground_state": {"method": "r²SCAN+U", "program": "dft", "energy_above_hull_meV_per_atom": 0, "band_gap_eV": 3.52, "band_gap_with_spin_orbit_eV": 3.52, "magnetic_order": "antiferromagnetic"}, "notes_on_the_results": {"notes": ["Spin–orbit coupling doesn't change the gap in r²SCAN+U on this structure, and so is taken not to change HSE06's."]}, "run_times": {"this_property": ["HSE06 single point with band energies (40 atoms, 8 k-points, bands at 2 k-points, spin-polarised): 63 s on 32 vCPUs (AMD EPYC)."]}}